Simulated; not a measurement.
{"formula": "LaHfSe3", "space_group": "C2/m", "property": "band gap", "method": {"name": "HSE06, without phonons or spin–orbit coupling", "program": "dft", "known_error": "In our tests HSE06 left no gap in two magnets that are measured to have one of about 1 eV or more."}, "notes": ["The calculation keeps the crystal's symmetry, so it could miss a gap that needs orbitals or charges to order, or atoms to pair."], "caution": "The crystal's structure or ground state is in some doubt; see the notes after the results.", "values": {"band_gap_eV": 0.0, "sizes_of_the_largest_moments_within_atomic_spheres_μB": {"Hf": 0.22}}, "structure": {"cell": {"a": 15.034, "b": 3.921, "c": 8.707, "beta": 91.14}, "sites": [["La", "4i", 0.1075, 0, 0.4066], ["Hf", "4i", 0.3066, 0, 0.1421], ["Se", "4i", 0.1349, 0, 0.0406], ["Se", "4i", 0.2486, 0, 0.6679], ["Se", "4i", 0.4528, 0, 0.3257]], "relaxed_in": "r²SCAN+rVV10", "starting_structure": "a calculated one from the Alexandria database"}, "ground_state": {"method": "r²SCAN+rVV10", "program": "dft", "energy_above_hull_meV_per_atom": 87, "band_gap_eV": 0.0, "band_gap_with_spin_orbit_eV": 0.0, "magnetic_order": "antiferromagnetic", "kind_of_order_is_decided_in_this_method": false}, "notes_on_the_results": {"notes": ["The remaining notes are on the crystal's structure and ground state.", "The magnetic order is undecided, since the lowest states are too close to rank with confidence. DFT often gives a metal weak moments that the real one lacks, so this one's may not be real."]}, "run_times": {"this_property": ["HSE06 single point with band energies (20 atoms, 40 k-points, bands at 8 k-points, spin-polarised): 96 s on 32 vCPUs (AMD EPYC)."]}}